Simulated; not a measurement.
{"step": "(Cp)* → cyclo[CCHCHCHCH]* + H*", "abbreviations": {"Cp": "cyclopentadienyl, C5H5"}, "face": "Co(0001)", "about": "Part of a network of reactions for the thermal atomic layer deposition of Co on itself. The slab was cut from the crystal at rev-vdW-DF2's lattice (a = 2.478, c = 4.003 Å), and is 6.0 Å thick, with its lowest 50% of atoms held. It's a magnet in rev-vdW-DF2, with up to 1.7 μB on an atom, and the learned potentials that proposed its structures take no spin. In rev-vdW-DF2's tests of this slab with Cl, CO and an adatom, a finer k-mesh than the energies' moved an energy of adsorption by up to 0.02 eV (1.2%), a wider cell (where the site was the same) by 0.01 eV (0.7%), and more held layers by 0.02 eV (0.9%), where the percentages are of those energies' mean size. r²SCAN+rVV10 makes the clean slab a stronger magnet than rev-vdW-DF2 does (1.80 μB an atom against 1.67), and can stand apart on it: counted from CH₄ and H₂, it puts a C atom 0.67 eV higher, against at most 0.13 on the pure metals without spin.", "method": "Plane-wave PAW DFT in our DFT code. rev-vdW-DF2 made the structures and vibrations, from starts that learned potentials proposed, and r²SCAN+rVV10, optB88-vdW and RPBE are single points on those structures. optB88-vdW is close kin to rev-vdW-DF2, so their agreement shows little, and RPBE has no dispersion, so it binds large fragments too weakly. A star marks what is adsorbed. Each fragment is alone in its cell on a clean face, where a film that grows is crowded and rough. Energies are electronic, with no zero-point energy unless they say so. The slab is Co64, with its lowest 32 atoms held, in a cell of 0.85 nm² by 22.5 Å, with a dipole correction. Its k-mesh is 2×2 shifted for structures and 3×3 shifted for energies, which are extrapolated from a Gaussian smearing of 0.2 eV. Each energy had a search for lower electronic states. rev-vdW-DF2's also tested for a magnet, and the other methods have spin only where it found one. Wavenumbers are with the slab held still, so by the reduced mass the stretch of a bond to one of its atoms is too low, by up to about half where that atom is much the lighter. Reactants and products are each at their lowest found, and apart, from runs that aren't among those timed here. Atoms count as bonded within 1.22 times the sum of their covalent radii plus 0.1 Å, and hollows of different stacking aren't told apart.", "search": "The learned potential PET-MAD began 18 scans and 40 guesses with the bonds half made, and refined the lowest, which it also tried at 24 other places. Another learned potential climbed from 32 copies of the lowest tops. DFT tried 2 of the lowest paths, and a lower one may exist. Moves between sites and conformers are taken to be faster than the step. One calculator jumped between all these structures, which is the likely cause of any warning on its trajectory's energy.", "known_errors": ["Against 15 barriers of small molecules on Ru, Rh, Ir and NiAl, derived from measurements (three are those of functionals that match molecular beams, one of them RPBE), the mean absolute error was 0.41 eV (46% of the mean size) in rev-vdW-DF2, 0.50 (55%) in r²SCAN+rVV10, 0.35 (39%) in optB88-vdW and 0.16 (18%) in RPBE. On average rev-vdW-DF2 put the 7 from the gas 0.56 eV (77%) too low, the 5 splittings on the surface 0.29 eV (31%) too low and the 3 recombinations 0.28 eV (22%) too high. In rev-vdW-DF2, 29 differences between them of over 0.2 eV (0.87 on average) were 58% off, and 86% had the right sign. So rev-vdW-DF2 missed our pass mark (0.2 eV and 25%, with differences under 50% off and 85% right in sign). RPBE met it. Trends between faces are barely tested. No measured case had a halogen, a precursor or a large ligand, or was on Mo or a silicide.", "A random 162 steps were searched again on PET-MAD alone, about three times as hard and from another seed. In rev-vdW-DF2 its top was over 0.1 eV lower (about 14% of a typical barrier) in 24, and that much higher in 11. Only 10 of the lower ones were converged saddles that lead to the products, and those were at most 0.5 eV lower.", "As a test of the program alone, VASP made r²SCAN+rVV10 single points on the same structures for 1099 steps of smaller fragments without spin. Its barriers differed from our DFT code's by a mean 0.004 eV (0.6% of their mean size), and by at most 0.03."], "outcome": "The top is a saddle that was converged on DFT's forces, with a negative curvature along its mode. DFT relaxations from its two sides gave the structures before and after it. Those could stop at 0.05 eV/Å, so either may be a shelf and no true minimum.", "top_above_the_reactants_eV": {"rev-vdW-DF2": 1.12, "r²SCAN+rVV10": 1.36, "optB88-vdW": 1.16, "RPBE": 1.21, "range": "0.24 eV, 20% of their mean size (0.24 eV without RPBE)"}, "reaction_energy_eV": {"rev-vdW-DF2": 0.62, "r²SCAN+rVV10": 0.69, "optB88-vdW": 0.66, "RPBE": 0.69, "range": "0.07 eV, 11% of their mean size (0.07 eV without RPBE)", "signs": "agree"}, "rates": {"about": "By transition-state theory, at kT/h over the highest in free energy of the top and the two sides, with no tunnelling, diffusion or count of equivalent paths. Where two fragments meet, a constant is per site, and is to be multiplied by both coverages. The adsorbate's atoms vibrate harmonically on a rigid slab, with imaginary modes and those under 50 cm⁻¹ raised to that, which understates the entropy of what is loosely bound.", "°C": [200, 300, 400], "forward": {"rev-vdW-DF2_zero_point_change_to_the_top_eV": -0.18, "rev-vdW-DF2_prefactor_over_the_top_at_300_°C_per_s": "1.3e+13", "log10_rate_constant_per_s": {"rev-vdW-DF2": [3.0, 4.9, 6.2], "r²SCAN+rVV10": [0.4, 2.7, 4.4], "optB88-vdW": [2.5, 4.5, 5.8], "RPBE": [2.0, 4.0, 5.5], "range": [2.6, 2.2, 1.8], "range_without_RPBE": [2.6, 2.2, 1.8]}}, "backward": {"rev-vdW-DF2_zero_point_change_to_the_top_eV": -0.04, "rev-vdW-DF2_prefactor_over_the_top_at_300_°C_per_s": "1.9e+13", "log10_rate_constant_per_s": {"rev-vdW-DF2": [8.3, 9.3, 9.9], "r²SCAN+rVV10": [6.4, 7.7, 8.6], "optB88-vdW": [8.3, 9.2, 9.9], "RPBE": [8.1, 9.1, 9.8], "range": [1.9, 1.6, 1.3], "range_without_RPBE": [1.9, 1.6, 1.3]}}}, "in_rev-vdW-DF2": {"apart": {"(Cp)*": "C to 1 Co (×4); C to 2 Co", "cyclo[CCHCHCHCH]*": "C to 3 Co; C to 1 Co (×4)", "H*": "H to 3 Co"}, "along_the_path": {"before": {"eV_against_the_top_on_the_structures_mesh": -1.05, "parting_C1–H2_Å": 1.1, "bonded": "C to 2 Co; C to 1 Co (×4)"}, "top": {"eV_against_the_top_on_the_structures_mesh": 0.0, "parting_C1–H2_Å": 1.81, "bonded": "C to 3 Co; H to 1 Co; C to 1 Co (×4)"}, "after": {"eV_against_the_top_on_the_structures_mesh": -0.44, "parting_C1–H2_Å": 2.89, "bonded": "C to 3 Co; H to 3 Co; C to 1 Co (×4)"}}, "at_the_top": {"bonds_to_the_slab_Å": {"C1–Co(s)": [1.91, 2.21, 2.22], "H2–Co(s)": [1.52], "C3–Co(s)": [1.98], "C5–Co(s)": [2.27], "C7–Co(s)": [2.25], "C9–Co(s)": [1.99]}, "own_bonds_Å": {"C1–C3": 1.47, "C3–C5": 1.47, "C5–C7": 1.43, "C1–C9": 1.47, "C7–C9": 1.47}, "bader_charge_e": -0.65, "bader_charges_e": {"C1": -0.27, "C3": -0.15, "C5": -0.13, "C7": -0.13, "C9": -0.14}, "work_function_eV": {"clean": 5.21, "with_it": 4.37}, "d_band_centre_of_the_bonded_atoms_when_clean_eV": -1.39, "moment_of_the_cell_μB": {"clean": 106.89, "with_it": 104.58}, "largest_move_of_a_slab_atom_Å": 0.22, "wavenumbers_cm-1": "769i 70 147 158 191 197 327 381 573 592 683 723 734 751 775 839 934 945 994 1026 1083 1204 1213 1293 1336 1807 3059 3061 3093 3106", "structure_Å": "C1 0.00 0.00 1.57; H2 -0.07 -1.81 1.66; C3 -1.19 0.79 1.92; H4 -2.10 0.37 2.37; C5 -0.74 2.16 2.18; H6 -1.36 2.92 2.65; C7 0.69 2.17 2.18; H8 1.29 2.95 2.66; C9 1.17 0.81 1.92; H10 2.08 0.41 2.38; Co(s) 0.00 -1.34 0.22; Co(s) -1.29 0.79 -0.06; Co(s) 1.28 0.79 -0.06; Co(s) 0.00 2.94 0.18"}}, "run_times": ["a search for a fragment's poses with the learned potential PET-MAD (74 atoms): 472 s on 16 vCPUs (Intel Xeon).", "a search for a step's saddles with the learned potential PET-MAD (74 atoms): 1,571 s on 16 vCPUs (Intel Xeon).", "rev-vdW-DF2 search for a saddle and its ends in our DFT code, with the learned potential PET-MAD choosing the steps, 2 runs (74 atoms): 491 to 1,157 s each on 16 vCPUs (AMD EPYC, Intel Xeon).", "rev-vdW-DF2 relaxation of a slab in our DFT code (64 atoms): 82 s on 16 vCPUs (Intel Xeon).", "rev-vdW-DF2 single point on a slab in our DFT code, with a search for lower electronic states, 3 runs (64 to 74 atoms): 138 to 436 s each on 16 vCPUs (Intel Xeon).", "r²SCAN+rVV10 single point on a slab in our DFT code, with a search for lower electronic states, 2 runs (64 to 74 atoms): 241 to 603 s each on 16 vCPUs (AMD EPYC, Intel Xeon).", "optB88-vdW single point on a slab in our DFT code, with a search for lower electronic states, 2 runs (64 to 74 atoms): 203 to 277 s each on 16 vCPUs (AMD EPYC, Intel Xeon).", "RPBE single point on a slab in our DFT code, with a search for lower electronic states, 2 runs (64 to 74 atoms): 124 to 151 s each on 16 vCPUs (AMD EPYC).", "searches for saddles and their ends with a learned potential, and not DFT (74 atoms): 5 s on one shared H100.", "rev-vdW-DF2 force constants of an adsorbate by finite differences in our DFT code, 2 runs (74 atoms): 743 to 1,624 s each on 16 vCPUs (Intel Xeon)."]}